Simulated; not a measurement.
{"formula": "V0.125Sn0.875O2", "space_group": "Cmmm", "property": "random alloy", "of": {"alloy": "V1-xSnxO2", "x": 0.875}, "method": {"name": "r²SCAN+U (U = 1 eV on V) on a special quasirandom cell of 48 atoms, at 0 K and without the entropy of mixing; the gap is HSE06's without spin–orbit coupling, from that cell's highest filled level to its lowest empty one", "program": "The DFT code, and icet 4.0 for the arrangement", "known_error": "In our tests on seven magnetic oxides of Ti or V, HSE06's gap was 0.9 to 2.2 eV wider than the measured one."}, "notes": ["The gap is that of one small arrangement, whose outermost levels may lie on a few atoms, so it can differ in a larger cell.", "In our tests two codes' mixing energies differed by up to 1.3 meV per atom, which here would be 0.04 eV in the interaction parameter.", "HSE06 can hold up the moments of an open d shell, and open a false gap in a compound that is really a metal, or make a real gap far too wide.", "r²SCAN+U can choose the wrong magnetic order for an end member, or give one to a crystal that really has none.", "The cell holds only 2 V atoms, so it is a rough stand-in for a random alloy.", "The distances are means over each shared site's 6 nearest atoms in the structure that is given, and leave out any bond that the cell has formed since.", "V could take 2 kinds of site, and which it prefers wasn't sought.", "The formation energy is relative to grey Sn, V's fitted energy and O₂'s fitted energy.", "Our list of phases has no other structure of this formula, so none was compared."], "caution": "Some of these results are doubtful; see the notes after them.", "values": {"band_gap_eV": 2.8, "mixing_energy_meV_per_atom": 14.0, "interaction_parameter_eV_per_shared_site": 0.384, "formation_energy_eV_per_atom": -2.015, "net_spin_moment_μB_per_atom": 0.04, "mean_sizes_of_spin_moments_in_atomic_spheres_μB": {"V": 0.81}, "density_g_per_cm3": 6.65, "volume_Å3_per_atom": 11.83, "volume_above_vegards_law_percent": 0.4, "mean_lengths_of_the_given_structures_bonds_Å": {"V–O": 1.98, "Sn–O": 2.06}}, "structure": {"cell": {"a": 6.669, "b": 6.7, "c": 3.178}, "sites": [[{"V": 0.125, "Sn": 0.875}, "2a", 0, 0, 0], [{"V": 0.125, "Sn": 0.875}, "2c", 0.5, 0, 0.5], ["O", "4g", 0.3055, 0, 0], ["O", "4j", 0, 0.1943, 0.5]], "relaxed_in": "r²SCAN+U", "starting_structure": "one between the relaxed VO2 and SnO2, both begun in the structure of VO2, which is a calculated one from the Materials Project"}, "ground_state": {"method": "r²SCAN+U", "program": "dft", "energy_above_hull_meV_per_atom": 14}, "notes_on_the_results": {"notes": ["The cell didn't keep the structure that is given, since the atoms of one kind of site moved 0.13 Å together, so its values are those of a distorted form.", "The cell's spins were started in the ferromagnetic order that was found for VO2, with its ions' orbitals filled as in the end members. No other start was tried, so a lower state may exist, and a real alloy's spins may be disordered. The mixing energy is taken from each end member's own lowest state, which for SnO2 has no moments.", "A U can give moments to a compound with one d electron that really has none, as it does the metal SrVO₃, and VO₂, whose ions really pair. An end member here has similarly small moments, so the alloy's values may share that doubt.", "The structure is the supercell's average, in VO2's symmetry, and the atoms lie up to 0.19 Å from its sites. A learned potential took the relaxation's first steps, and DFT finished it."]}, "run_times": {"this_property": ["r²SCAN+U single point, 25 runs: from 2 s (6 atoms, 300 k-points, light settings) to 67 s (24 atoms, 100 k-points, spin-polarised, light settings) on 4 vCPUs, summing to 8.5 min.", "r²SCAN+U single point, 8 runs (spin-polarised): from 7 s (24 atoms, 80 k-points, light settings) to 6.6 min (48 atoms, 72 k-points) on 16 vCPUs, summing to 8.4 min.", "r²SCAN+U search for the lowest filling of the orbitals, 2 runs (spin-polarised, light settings): 24 s (24 atoms, 18 k-points) and 33 s (6 atoms, 54 k-points) on 4 vCPUs (AMD EPYC).", "r²SCAN+U relaxation, 3 runs (6 atoms): from 16 s (648 k-points, 6 steps) to 26 s (300 k-points, spin-polarised, 7 steps) on 4 vCPUs (AMD EPYC), summing to 60 s.", "r²SCAN+U relaxation, 4 runs (spin-polarised): from 27 s (12 atoms, 160 k-points, 6 steps) to 16 min (48 atoms, 50 k-points, 7 steps) on 16 vCPUs (AMD EPYC), summing to 21 min.", "r²SCAN+U single point with band energies, 5 runs (spin-polarised): from 15 s (12 atoms, 330 k-points, bands at 197 k-points) to 11 min (48 atoms, 72 k-points, bands at 105 k-points) on 16 vCPUs (AMD EPYC), summing to 26 min.", "r²SCAN+U single point with band energies (12 atoms, 330 k-points, bands at 7 k-points, spin-polarised): 56 s on 4 vCPUs (AMD EPYC).", "The learned potential PET-MAD, first guess at the structure, which DFT may not use (24 atoms): 10 s on 4 vCPUs (Intel Xeon).", "r²SCAN single point, 4 runs: from 5 s (6 atoms, 504 k-points) to 71 s (24 atoms, 40 k-points, spin-polarised) on 4 vCPUs (AMD EPYC), summing to 2.9 min.", "r²SCAN relaxation, 2 runs (24 atoms, 36 k-points): 11 s (4 steps) and 22 s (7 steps) on 16 vCPUs (AMD EPYC).", "r²SCAN relaxation, 2 runs (24 atoms): 20 s (20 k-points, 2 steps) and 1.8 min (36 k-points, 9 steps) on 4 vCPUs (AMD EPYC).", "r²SCAN single point with band energies, 2 runs (6 atoms, 504 k-points): 5 s (bands at 3 k-points) and 8 s (bands at 93 k-points) on 4 vCPUs (AMD EPYC).", "The learned potential PET-OMat, relaxations of the shaken end members, with the choice of their supercell (48 atoms): 15 s on 4 vCPUs (Intel Xeon).", "icet and the learned potential PET-OMat, search for a special quasirandom structure, and its relaxation to start DFT from (48 atoms): 31 s on 4 vCPUs (AMD EPYC).", "HSE06 single point with band energies (48 atoms, 18 k-points, bands at 4 k-points, spin-polarised): 15 min on 32 vCPUs (AMD EPYC).", "Together these used 24 vCPU-hours.", "Its runs, timed or not, include those on its pure end members."]}}